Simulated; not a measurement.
{"formula": "AlICl6", "space_group": "P2_1", "property": "Bader charges", "method": {"name": "r²SCAN+rVV10, with Bader's analysis of the density", "program": "our DFT code", "known_error": "In our tests on over 100 crystals, our DFT code's and VASP's mean charges of an element differed by 0.01 e in the median, and by about 0.3 e at most, in perchlorates, where our DFT code's match a calculation with all the electrons."}, "notes": ["Sites are numbered by element in the order of the structure's list, and are given only where an element's atoms differ by 0.05 e or more.", "A Bader charge is not an oxidation state: in a salt it's usually smaller, and in an alloy it also counts how the atoms share the space.", "Our own script averages the atoms' charges, and gives any maximum of the density on a bond between two like atoms of a non-metal or metalloid to those atoms.", "The values leave out spin–orbit coupling.", "The remaining notes are on the crystal's structure and ground state.", "The gap of a halide in r²SCAN+rVV10 is typically 25 to 35% too narrow, by our tests.", "With spin–orbit coupling a gap in r²SCAN+rVV10 is usually too narrow, so it needn't be nearer the real one than the gap without."], "values": {"mean_charges_e": {"Al": 2.45, "I": 1.19, "Cl": -0.61}, "charges_of_unlike_sites_e": {"Cl1": -0.81, "Cl2": -0.71, "Cl3": -0.8, "Cl4": -0.31, "Cl5": -0.71, "Cl6": -0.3}, "mean_basin_volumes_Å3": {"Al": 4.5, "I": 27.9, "Cl": 32.3}}, "structure": {"cell": {"a": 6.051, "b": 10.849, "c": 6.981, "beta": 97.87}, "sites": [["Al", "2a", 0.0866, 0, 0.0214], ["I", "2a", 0.4856, 0.3423, 0.3063], ["Cl", "2a", 0.1887, 0.1272, 0.8223], ["Cl", "2a", 0.1932, 0.8138, 0.952], ["Cl", "2a", 0.1998, 0.0399, 0.3149], ["Cl", "2a", 0.2004, 0.3868, 0.4917], ["Cl", "2a", 0.2779, 0.4924, 0.0007], ["Cl", "2a", 0.3052, 0.7139, 0.468]], "relaxed_in": "r²SCAN+rVV10", "starting_structure": "a measured one from the Crystallography Open Database"}, "ground_state": {"method": "r²SCAN+rVV10", "program": "our DFT code", "energy_above_hull_meV_per_atom": 9, "magnetic_order": "none"}, "run_times": {"this_property": ["Our DFT code, r²SCAN+rVV10 single point with Bader charges (16 atoms, 90 k-points): 16 s on 16 vCPUs (AMD EPYC)."]}}